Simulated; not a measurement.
{"formula": "K2Te3", "space_group": "Pnma", "property": "electric field gradients and quadrupole couplings", "method": {"name": "r²SCAN+rVV10", "program": "dft", "known_error": "In our tests on 74 crystals, 83 quadrupole couplings of various elements lay typically 10% from the measured ones, and within 25% four times in five, though small ones can be far off."}, "notes": ["The gradients are for atoms at rest. Vzz is the tensor's principal value of largest size. A coupling is the size of eQVzz/h, for the isotope's tabulated quadrupole moment Q (Stone, IAEA, INDC(NDS)-0833, 2021). A site's number counts its element's sites in the structure's order.", "Spin–orbit coupling is left out, which can move the gradients at and beside Te. In our tests it moved some heavy elements' by next to nothing, and Bi's in Bi₂Se₃ by over half.", "The remaining notes are on the crystal's structure and ground state.", "Without spin–orbit coupling, a narrow gap in r²SCAN+rVV10 of a compound of Sb, Te, Hg or Tl can be too wide as well as too narrow."], "caution": "The crystal's structure or ground state is in some doubt; see the notes after the results.", "values": {"sites": {"K": {"Vzz_1e21_V_per_m2": 1.03, "asymmetry": 0.44, "Vzz_axis": "at 85° to its shortest bond (to Te)", "isotope": "39K", "quadrupole_coupling_size_MHz": 1.5, "highest_NQR_line_MHz": 0.775}, "Te1": {"Vzz_1e21_V_per_m2": 68.2, "asymmetry": 0.33}, "Te2": {"Vzz_1e21_V_per_m2": 71.0, "asymmetry": 0.34}, "Te3": {"Vzz_1e21_V_per_m2": -88.1, "asymmetry": 0.25}}}, "structure": {"cell": {"a": 15.983, "b": 10.077, "c": 4.569}, "sites": [["K", "8d", 0.1232, 0.0296, 0.2199], ["Te", "4c", 0.0169, 0.25, 0.696], ["Te", "4c", 0.2392, 0.25, 0.7915], ["Te", "4c", 0.3767, 0.25, 0.1882]], "relaxed_in": "r²SCAN+rVV10", "starting_structure": "a measured one from the Crystallography Open Database"}, "ground_state": {"method": "r²SCAN+rVV10", "program": "dft", "energy_above_hull_meV_per_atom": 0, "magnetic_order": "none"}, "notes_on_the_results": {"notes": ["The remaining notes are on the crystal's structure and ground state.", "Learned potentials relaxed some other structures of this formula and put them higher, and DFT didn't calculate them, so one may still be lower."]}, "run_times": {"this_property": ["r²SCAN+rVV10 single point with electric field gradients (20 atoms, 60 k-points): 18 s on 16 vCPUs (AMD EPYC)."]}}